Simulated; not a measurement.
{"formula": "LiCu3TiS4", "space_group": "P-43m", "property": "refractive index and optical absorption", "method": {"name": "r²SCAN by independent particles, moved to HSE06's gap, without excitons, local fields, phonons or spin–orbit coupling", "program": "dft", "known_error": "In our tests on 54 crystals with direct gaps over 1.2 eV, it missed the refractive index measured below the gap by 3% on average, while Abbe numbers were about a quarter too high, and absorption near the edge was often only half the measured."}, "notes": ["The onsets share the error of HSE06's gap. In our tests on nine compounds of Cu with an early transition metal, HSE06 was usually too wide, by 0.3 eV on average, and in two such oxides of Ag it was within 0.25.", "Coordinates of k are in the reciprocal axes of the conventional cell.", "The remaining notes are on the crystal's structure and ground state.", "r²SCAN puts Cu's and Ag's filled d levels too high, so such a compound's gap is typically 0.6 to 1.1 eV too narrow, and can close."], "structure": {"cell": {"a": 5.475}, "sites": [["Li", "1a", 0, 0, 0], ["Cu", "3c", 0, 0.5, 0.5], ["Ti", "1b", 0.5, 0.5, 0.5], ["S", "4e", 0.2603, 0.2603, 0.2603]], "relaxed_in": "r²SCAN", "starting_structure": "a calculated one, made by putting other elements into a structure from the Materials Project or the Crystallography Open Database and relaxing it with the learned potential PET-OMat"}, "values": {"refractive_index_at_long_wavelengths": 2.51, "electronic_permittivity": 6.3, "refractive_index_at_589_nm": 2.73, "abbe_number": 7.7, "onset_of_direct_absorption_at_1_per_μm_eV": 3.05, "onset_above_band_gap_eV": 0.47, "onset_of_direct_absorption_at_10_per_μm_eV": 3.12, "direct_absorption_at_589_nm_per_μm": 0, "efficiency_of_an_ideal_solar_cell_0.5_μm_thick_by_direct_absorption_percent": 3.4}, "ground_state": {"method": "r²SCAN", "program": "dft", "energy_above_hull_meV_per_atom": 0, "magnetic_order": "none"}, "notes_on_the_results": {"notes": ["Every transition is moved up by 0.91 eV, which makes the least direct gap 3.03 eV, as in HSE06. The band gap in HSE06 is 2.58 eV, and without phonons nothing is absorbed between the two.", "The transition across r²SCAN's least direct gap, at a point near k = (0.5, 0.5, 0.29), is forbidden or nearly so: its Kane energy 2|p|²/m is under 0.01 eV. The first transition at that point whose mean Kane energy is 1 eV or more lies 2.66 eV higher. But absorption is strong just above that gap, so the transition across the least direct gap doesn't describe the edge.", "Up to 10 eV, the mean ε₂, smoothed by 0.1 eV, has peaks of 9.2 at 3.7 eV, 9.4 at 4.4 eV, 8.9 at 6.9 eV and 6.0 at 8.2 eV.", "Sunlight (AM1.5G) offers 5.3 mA/cm² above the band gap of 2.58 eV, of which a film 500 nm thick on a mirror, with no reflection at its front, absorbs 1.6 by direct transitions. With only the radiative loss of a perfect absorber with that gap, a film's efficiency would be 3.4%. With so indirect a gap a real film also absorbs with a phonon's help, as silicon does, and could be far more efficient."]}, "run_times": {"this_property": ["HSE06 single point with band energies (9 atoms, 54 k-points, bands at 5 k-points): 8 s on 16 vCPUs (AMD EPYC 9R45).", "r²SCAN single point with independent-particle optics, 2 runs (9 atoms, 5×5×5 k-mesh): 12 s (1 k-point for the optics, 20 empty bands) and 81 s (38 empty bands, k·p interpolation between the k-points) on 4 vCPUs (Intel Xeon).", "Together these used 8.3 vCPU-minutes."]}}